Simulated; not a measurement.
{"formula": "BiCd2SbO6", "space_group": "R3", "property": "lattice thermal conductivity", "of": {"temperature_K": 600}, "method": {"name": "the phonons' Boltzmann equation with three-phonon, four-phonon and isotope scattering, and wave-like tunnelling between branches, on forces from r²SCAN", "program": "The DFT code, phono3py 4.13 and FourPhonon 1.3, with our own scripts for the force constants", "known_error": "In our tests near 300 K, some in PBEsol, crystals that were too anharmonic for this method or had imaginary modes came out at 0.3 to 4 times the measured value."}, "notes": ["The crystal is taken as perfectly ordered, and any mixing of its elements on one kind of site, as in a solid solution, would usually lower the conductivity, and greatly if their masses differ widely.", "An element's sites are numbered in the order in which the structure lists them.", "Wavevectors q are in the reciprocal axes of the conventional cell.", "The vibrations are calculated without spin–orbit coupling, which can shift them with such heavy atoms.", "The remaining notes are on the crystal's structure and ground state.", "With spin–orbit coupling a gap in r²SCAN is usually too narrow, so it needn't be nearer the real one than the gap without."], "caution": "Some of these results are doubtful; see the notes after them.", "values": {"conductivity_W_per_m_K": null}, "structure": {"cell": {"a": 5.663, "c": 14.912}, "sites": [["Bi", "3a", 0, 0, 0], ["Cd", "3a", 0, 0, 0.2191], ["Cd", "3a", 0, 0, 0.7314], ["Sb", "3a", 0, 0, 0.5125], ["O", "9b", 0.0121, 0.7299, 0.5994], ["O", "9b", 0.0492, 0.3489, 0.1119]], "relaxed_in": "r²SCAN", "starting_structure": "a calculated one from the Alexandria database"}, "ground_state": {"method": "r²SCAN", "program": "dft", "energy_above_hull_meV_per_atom": 25, "magnetic_order": "none"}, "notes_on_the_results": {"notes": ["The conductivity isn't settled, since at 600 K the calculated widths of its phonons are on average 9.6% of their frequencies, and we trust this perturbation theory only up to 8%. The fitted force constants give no imaginary phonon.", "The solution itself came to 1.63 W/(m K), as a mean over directions. That and the figures below may be far off, and count as no values. In our tests, crystals that were too anharmonic mostly came out at 0.4 to 0.9 times their measured conductivities, but CuI at 4 times. The force constants were fitted to the forces in 142 randomly displaced supercells, with Born charges found by perturbation theory with r²SCAN.", "By direction, the solution came to 1.75 W/(m K) in the plane of a and b, and 1.39 along c.", "The heat capacity is 2.84 MJ/(m³ K). In displacements as large as classical thermal motion's, the cubic forces are 23% of the harmonic ones. The strongest bonds set that figure, which says little of a loosely held atom. Over all the modes, most of which carry little heat, the phonons' widths are on average 9.6% of their frequencies. Four-phonon collisions make 18% of the scattering of those that carry the heat.", "Half of the heat is carried by phonons below 44 cm⁻¹, and nine tenths below 250, in a spectrum that reaches 656. Half is carried by free paths of over 15 nm, in modes that hold 0.37% of the heat capacity. Half is carried by phonons that are faster than 2.3 km/s, and half by those that live longer than 4.8 ps. These medians follow whichever modes still carry the heat, so more scattering can raise them.", "By frequency, in steps of 50 cm⁻¹ from zero, the shares of the heat are 60, 22, 6, 1, 1, 1, 2, 1, 1 and 2%, with 3% above 500. By branch, counted from the lowest at each wavevector, the first 6 carry 20, 29, 28, 2, 2 and 2%, and the other 24 together 17%.", "These are the 8 modes with the largest shares of the heat on this mesh of 1,089 wavevectors, each with its number of equivalent wavevectors, its frequency, speed and lifetime, and their joint share: branch 3 at q = (1/11, 0, 0), ×6, 35 cm⁻¹, 5.5 km/s, 14 ps, 11.2%; branch 2 at q = (1/11, 0, 0), ×6, 18 cm⁻¹, 2.8 km/s, 22 ps, 4.7%; branch 1 at q = (1/11, 0, 0), ×6, 14 cm⁻¹, 2.2 km/s, 30 ps, 4.0%; branch 3 at q = (1/11, 1/11, 0), ×6, 59 cm⁻¹, 5.2 km/s, 5.7 ps, 3.3%; branch 3 at q = (1/11, 0, 1/3), ×6, 49 cm⁻¹, 4.9 km/s, 4.8 ps, 3.2%; branch 2 at q = (0, 1/11, 1/3), ×6, 25 cm⁻¹, 2.8 km/s, 14 ps, 2.9%; branch 3 at q = (0, 1/11, 1/3), ×6, 48 cm⁻¹, 4.6 km/s, 4.4 ps, 2.6%; branch 1 at q = (0, 1/11, 1/3), ×6, 23 cm⁻¹, 2.3 km/s, 17 ps, 2.4%. The modes nearest Γ also stand for the longer waves that the mesh misses, so their shares, and those of the lowest frequencies, depend on the mesh. The four-phonon rates are sampled at random, so the lifetime and share of a mode that is scattered mostly that way can be far off.", "It would be 14% higher without four-phonon scattering, the same with one isotope of each element, and the same by relaxation times, which treat every collision as resisting the flow. Tunnelling between modes gives 39% of it, or 0.63 W/(m K), which is left out of the shares of the heat above. Our own correction for the longest sound waves, which phono3py's mesh samples poorly, gives 10% of the conductivity. In grains of 100 nm, whose walls scatter every phonon, it is 1.43 W/(m K), or 88% as much. That includes 0.63 W/(m K) of tunnelling, which was calculated again with the walls' scattering added to the modes' widths. Of the heat in those grains, tunnelling aside, half is carried below 49 cm⁻¹ and nine tenths below 330, and the lowest three branches carry 71%. With tunnelling, the conductivity within such a grain is 1.52 W/(m K) along a, 1.52 along b and 1.26 along c. Tunnelling isn't calculated again for the mean values without four-phonon scattering and with one isotope of each element, but is held at 0.63 W/(m K).", "By the fitted force constants, the lowest optical mode at Γ is 86 cm⁻¹, moving the atoms mostly along c, with 71% of its kinetic energy on Cd (45% on Cd2 and 26% on Cd1) and 19% on Bi; and the lowest mode of the waves that double the cell, at q = (0, 1/2, 1), is 55 cm⁻¹, with 45% of its kinetic energy on Cd (33% on Cd1 and 12% on Cd2), 30% on Bi, 14% on O and 11% on Sb. A mode can be low because its atoms are heavy, so these shares needn't show which atom is held most loosely.", "At 600 K its phonons are strongly damped. Heat then also shifts their frequencies, which is left out, and can change the value by a third or more.", "A separate calculation of its harmonic spectrum, by frozen waves, found no imaginary mode at its own wavevectors.", "The remaining notes are on the crystal's structure and ground state.", "Without spin–orbit coupling, a wide gap in r²SCAN of an oxide of Bi is typically within about 10% of the measured edge of absorption."]}, "run_times": {"this_property": ["Drawing of randomly displaced supercells: 2 s on 4 vCPUs (Intel Xeon).", "r²SCAN single point, 132 runs: from 10 s (30 atoms, 6 k-points) to 54 s (40 atoms, 12 k-points) on 4 vCPUs (Intel Xeon), summing to 57 min.", "r²SCAN single point, 14 runs (50 atoms): from 6 s (9 k-points) to 10 s (2×2×2 k-mesh) on 16 vCPUs (AMD EPYC), summing to 1.7 min.", "r²SCAN DFPT permittivity and Born charges with their ground state (10 atoms, 5×5×5 k-mesh, further k-points of its own for the field's response): 24 s on 4 vCPUs (AMD EPYC).", "phono3py and FourPhonon, phonon Boltzmann transport with three-phonon scattering and randomly sampled four-phonon processes, after a fit of force constants to given forces (10 atoms, 1,089 three-phonon q-points): 5.1 min on 16 vCPUs (AMD EPYC).", "Together these used 5.6 vCPU-hours."]}}